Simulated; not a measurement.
{"formula": "Sr2ZnUO6", "space_group": "P2_1/c", "property": "band gap", "method": {"name": "HSE06, without phonons or spin–orbit coupling, but for the values that name the coupling", "program": "dft", "known_error": "In our three tests on gaps that end in an empty f level, HSE06 without spin–orbit coupling lay 0 to 1.1 eV above the measured optical gap."}, "notes": ["The change that spin–orbit coupling makes to the gap is from HSE06 made self-consistent with it.", "Coordinates of k are in the reciprocal axes of the conventional cell."], "values": {"band_gap_eV": 3.66, "gap_type": "direct", "valence_top_at": "zone-boundary point k = (0.5, 0, 0)", "conduction_bottom_at": "zone-boundary point k = (0.5, 0, 0)", "least_direct_gap_eV": 3.66, "band_gap_with_spin_orbit_eV": 3.36, "gap_type_with_spin_orbit": "indirect, but nearly direct", "least_direct_gap_with_spin_orbit_eV": 3.38}, "structure": {"cell": {"a": 5.797, "b": 5.835, "c": 10.01, "beta": 125.14}, "sites": [["Sr", "4e", 0.2407, 0.0356, 0.7484], ["Zn", "2a", 0, 0, 0], ["U", "2d", 0.5, 0, 0.5], ["O", "4e", 0.1769, 0.2097, 0.4618], ["O", "4e", 0.2496, 0.7161, 0.459], ["O", "4e", 0.3279, 0.0189, 0.252]], "relaxed_in": "r²SCAN", "starting_structure": "a calculated one from the Materials Project"}, "ground_state": {"method": "r²SCAN", "program": "dft", "energy_above_hull_meV_per_atom": 35, "band_gap_eV": 1.98, "band_gap_with_spin_orbit_eV": 1.71, "magnetic_order": "none"}, "run_times": {"this_property": ["HSE06 single point with band energies, 2 runs (20 atoms): 58 s (18 k-points, bands at 3 k-points) and 3.9 min (36 k-points, bands at 8 k-points) on 16 vCPUs (AMD EPYC).", "HSE06+SOC single point with band energies (20 atoms, 18 k-points, bands at 3 k-points): 4.9 min on 32 vCPUs (AMD EPYC).", "Together these used 3.9 vCPU-hours."]}}